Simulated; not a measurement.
{"material": "amorphous SiO₂/largely crystalline HfO₂ with an oxide layer of 75% Mo and 25% P", "family": "dipole layers between amorphous silica and largely crystalline hafnia", "design": {"dopant": "Mo", "codopant": "P", "share": 25}, "added_cations_1e14_per_cm2": {"Mo": 5.44, "P": 1.81}, "method": "Learned potentials made this structure. NEP89 quenched the two films, and PET-MAD relaxed them, and then, with every mass set to 25 u, melted the middle of the stack at 5000 K, held it at 3200 K for 4.5 ps, cooled it to 1400 K in 9 ps and then to 100 K, and relaxed it. r²SCAN at 500 eV (PAW, Γ point, dipole correction) then relaxed it for up to 12 steps, towards 0.12 eV/Å. Atoms tagged 0 stayed where the potentials put them, and those tagged 2 moved as one body. The undoped stacks' and crystalline oxides' values were calculated beforehand in the DFT code, with the same PAW files. A threshold shift is the vacuum step of a blank, which is the same stack with a layer of HfO₂, less this stack's. In trials with P alone, no chain of bonds joined the silica to the hafnia in 3 of 16 cells. The shift of such a cell is that of two separate faces with the oxide between them, and not of a bonded gate stack.", "check_against_measurements": "This method missed its check: for six elements, differences between mean shifts were 0.32 V off, where 0.25 was allowed and predicting no change gives 0.44. That supports a large change's direction, and not its size. The other quantities are unchecked. No measured shift was compared for Mo. No measured shift was compared for P.", "limits": "There is no silicon channel, gate metal or fixed charge, and the layer was put at the interface by hand. The potentials have no explicit long-range electrostatics. PET-MAD's energies favour large dipoles more than r²SCAN's do, so it probably exaggerates differences between layers. The slab's free faces can set its gap. The melt's height is fixed by an assumed volume for each oxide, which the added thickness mostly repeats.", "note": "This is one small glass. Its step scatters from glass to glass by 0.6 to 1.2 V, depending on the layer, so only the mean of many is a prediction. A state's shares are as the DFT code divides it among the atoms, and another division would give other shares.", "zero_of_the_shifts": "The blank only adds HfO₂ to HfO₂, which should shift nothing, yet its vacuum step lies 0.26 ± 0.05 V from that of the stack with no layer, for an unknown cause. So the zero of these shifts is unsure by about that much, and those from the blank were mostly more negative than the measured ones. This layer's mean shift is negative from the blank and positive from the stack with no layer, so the calculation doesn't show which way it moves a threshold.", "r2SCAN": {"vacuum_step_hafnia_less_silica_eV": -0.943, "slab_gap_eV": 2.133, "highest_filled_state_shares": {"O": 0.95, "Si": 0.0, "Hf": 0.05, "Mo": 0.0, "P": 0.0}, "lowest_empty_state_shares": {"O": 0.39, "Si": 0.01, "Hf": 0.01, "Mo": 0.58, "P": 0.01}, "threshold_shift_V": -1.056, "largest_force_left_eV_per_angstrom": 0.237, "dopants": {"Mo": {"effective_coordination_number": 3.85, "oxygen_bond_angstrom": 1.785, "share_of_its_oxygens_on_Si": 0.09, "share_of_its_oxygens_on_Hf": 0.3}, "P": {"effective_coordination_number": 3.98, "oxygen_bond_angstrom": 1.541, "share_of_its_oxygens_on_Si": 0.0, "share_of_its_oxygens_on_Hf": 0.5}}, "Si_O_Si_bridges": 47, "oxygens_on_one_Si": 2, "O_O_bonds": 0}, "HSE06_on_that_structure": {"vacuum_step_hafnia_less_silica_eV": -0.998, "slab_gap_eV": 3.145}, "structure_from_the_learned_potentials": {"cell_angstrom": [10.5, 10.5, 31.0], "elements": "O O O O Si O O Si O O O Si O O Si O O Si O O O O O O O O O O Si O Si O Si O O Si O Si O O O O Si O Si O O Si O O Si Si Si O O Si O O O O O Si Si O Si Si O Si Si Si O O O O O O O O O O O Hf Hf O Hf Hf O O O O O O O O O O O O O Hf O Hf O Hf O O O Hf O O O O Hf O O O O O Hf O Hf O Hf Hf Hf Hf Hf Hf Hf Hf O O O Hf Hf O O Hf O O O Hf O Hf Mo O Mo O O O O O Mo O O O P O O Mo O P O O O O O Mo O O O O O O Mo", "tags": "1011110101001111001100110100100110001000100101010101011100000001010010011121111122212121112221212222221212111222111122121121111121221222222211121111111111111111111111111111111", "positions_angstrom": [[1.19, 1.793, 10.213], [8.316, 8.392, 5.634], [5.491, 1.413, 12.534], [1.343, 0.406, 12.482], [1.369, 1.884, 11.836], [8.674, 4.666, 12.368], [6.318, 6.711, 5.456], [4.383, 2.359, 11.746], [1.421, 1.264, 5.71], [6.468, 0.499, 10.349], [6.534, 1.057, 6.135], [5.37, 5.598, 6.148], [4.071, 9.659, 10.38], [5.03, 3.827, 11.847], [8.442, 8.884, 11.702], [0.091, 2.774, 12.295], [9.181, 1.003, 5.776], [1.27, 0.757, 9.007], [7.582, 10.052, 12.448], [8.034, 2.102, 11.862], [0.269, 9.429, 5.91], [5.67, 9.144, 5.942], [8.16, 7.411, 12.346], [3.13, 7.461, 9.279], [2.613, 5.385, 7.751], [6.681, 5.705, 10.996], [7.86, 4.992, 8.312], [8.038, 2.604, 7.492], [5.152, 5.289, 11.205], [3.978, 0.631, 5.911], [2.709, 4.539, 6.366], [9.157, 6.166, 10.267], [2.719, 8.776, 10.168], [3.137, 3.019, 6.664], [5.168, 0.045, 8.208], [8.206, 8.943, 8.535], [1.507, 9.72, 9.577], [0.126, 0.5, 6.293], [1.202, 4.577, 5.774], [2.591, 0.856, 8.08], [2.834, 2.458, 12.265], [9.595, 8.329, 7.956], [6.825, 8.054, 6.217], [4.342, 5.206, 9.816], [2.78, 1.459, 6.579], [4.274, 1.777, 10.217], [8.992, 4.563, 5.972], [8.17, 5.993, 11.562], [10.44, 6.802, 5.982], [0.817, 8.914, 14.049], [10.389, 5.257, 6.455], [0.971, 9.341, 12.454], [3.793, 6.082, 8.591], [10.017, 9.175, 11.821], [9.356, 3.599, 10.073], [6.913, 0.921, 11.853], [3.939, 5.173, 5.479], [8.042, 10.459, 7.969], [7.034, 8.044, 7.846], [0.086, 0.824, 7.906], [4.993, 6.322, 7.548], [9.786, 8.22, 6.341], [7.77, 4.099, 6.962], [8.107, 8.859, 10.123], [9.235, 4.966, 9.181], [4.966, 0.365, 9.757], [6.305, 4.276, 6.304], [5.329, 0.082, 6.585], [9.16, 3.264, 11.666], [7.97, 1.132, 6.857], [10.423, 5.112, 8.089], [2.108, 8.455, 11.681], [5.718, 8.245, 17.25], [7.442, 0.169, 21.48], [5.856, 7.15, 25.49], [9.756, 7.118, 21.995], [1.26, 0.745, 15.94], [7.092, 4.175, 21.028], [1.588, 8.821, 16.724], [2.451, 1.676, 21.04], [8.619, 1.898, 23.728], [1.899, 8.895, 25.116], [4.485, 0.146, 24.017], [6.745, 3.462, 15.584], [9.732, 3.648, 24.017], [5.584, 5.537, 21.347], [5.897, 5.393, 23.534], [7.459, 1.796, 19.463], [9.156, 10.392, 17.77], [2.573, 6.878, 18.309], [8.298, 7.144, 25.542], [3.046, 0.146, 25.541], [3.37, 5.397, 23.729], [7.098, 0.937, 16.665], [0.605, 7.148, 25.488], [4.805, 1.833, 19.982], [5.856, 3.646, 25.492], [0.648, 8.894, 23.531], [3.047, 3.646, 25.544], [1.898, 5.396, 25.116], [8.298, 0.145, 25.54], [7.151, 8.895, 25.118], [3.834, 9.071, 18.897], [1.899, 1.894, 25.116], [2.349, 9.222, 20.97], [0.647, 5.397, 23.53], [9.673, 3.658, 21.93], [3.536, 0.172, 20.18], [4.64, 7.38, 21.844], [3.369, 1.897, 23.728], [8.621, 8.895, 23.727], [8.618, 5.397, 23.726], [0.42, 8.659, 21.358], [0.07, 5.664, 17.347], [3.808, 5.384, 20.298], [9.644, 8.039, 16.16], [8.297, 3.648, 25.544], [5.897, 1.888, 23.534], [3.657, 8.024, 17.019], [0.646, 1.887, 23.532], [3.398, 3.376, 20.185], [7.794, 7.231, 18.218], [7.149, 1.894, 25.118], [6.444, 8.911, 21.548], [8.887, 0.256, 19.852], [3.332, 7.493, 20.159], [6.443, 2.079, 21.093], [1.138, 5.499, 19.183], [4.484, 3.647, 24.02], [8.779, 5.437, 21.35], [3.047, 7.146, 25.542], [5.897, 8.894, 23.534], [4.854, 10.256, 21.656], [9.735, 0.147, 24.015], [7.15, 5.396, 25.118], [3.369, 8.896, 23.727], [0.606, 3.648, 25.486], [4.484, 7.148, 24.018], [5.857, 0.147, 25.49], [0.606, 0.146, 25.488], [10.158, 0.186, 21.824], [0.503, 2.186, 21.342], [4.493, 5.87, 16.892], [9.735, 7.147, 24.015], [2.857, 1.028, 16.607], [10.24, 1.641, 19.683], [0.205, 9.282, 15.742], [6.756, 9.096, 19.457], [1.442, 3.917, 20.44], [2.755, 1.132, 18.367], [4.499, 6.41, 12.209], [9.039, 2.295, 16.834], [3.474, 6.203, 13.759], [9.278, 0.153, 15.384], [1.454, 6.893, 20.599], [7.937, 4.378, 17.921], [6.426, 7.885, 18.547], [9.674, 5.569, 19.645], [4.697, 3.622, 21.839], [6.968, 2.881, 17.135], [5.54, 6.925, 19.378], [8.675, 0.826, 16.66], [3.525, 2.585, 15.968], [1.897, 5.9, 13.258], [4.15, 4.765, 14.517], [3.846, 10.125, 16.26], [9.751, 8.959, 19.876], [8.799, 5.853, 17.335], [7.193, 6.886, 21.484], [2.069, 5.194, 15.924], [3.543, 7.561, 14.96], [2.722, 4.064, 18.235], [8.334, 5.809, 15.733], [5.409, 3.24, 17.842], [3.448, 4.499, 16.58]]}, "structure_after_r2SCAN": {"cell_angstrom": [10.5, 10.5, 31.0], "elements": "O O O O Si O O Si O O O Si O O Si O O Si O O O O O O O O O O Si O Si O Si O O Si O Si O O O O Si O Si O O Si O O Si Si Si O O Si O O O O O Si Si O Si Si O Si Si Si O O O O O O O O O O O Hf Hf O Hf Hf O O O O O O O O O O O O O Hf O Hf O Hf O O O Hf O O O O Hf O O O O O Hf O Hf O Hf Hf Hf Hf Hf Hf Hf Hf O O O Hf Hf O O Hf O O O Hf O Hf Mo O Mo O O O O O Mo O O O P O O Mo O P O O O O O Mo O O O O O O Mo", "tags": "1011110101001111001100110100100110001000100101010101011100000001010010011121111122212121112221212222221212111222111122121121111121221222222211121111111111111111111111111111111", "positions_angstrom": [[1.191, 1.76, 10.236], [8.316, 8.392, 5.634], [5.485, 1.372, 12.54], [1.346, 0.329, 12.487], [1.362, 1.824, 11.862], [8.713, 4.656, 12.361], [6.318, 6.711, 5.456], [4.371, 2.303, 11.748], [1.421, 1.264, 5.71], [6.459, 0.484, 10.35], [6.534, 1.057, 6.135], [5.37, 5.598, 6.148], [4.074, 9.618, 10.372], [5.037, 3.76, 11.775], [8.43, 8.868, 11.695], [0.074, 2.706, 12.307], [9.181, 1.003, 5.776], [1.27, 0.757, 9.007], [7.586, 10.044, 12.443], [8.019, 2.1, 11.836], [0.269, 9.429, 5.91], [5.67, 9.144, 5.942], [8.149, 7.397, 12.342], [3.125, 7.461, 9.236], [2.613, 5.385, 7.751], [6.698, 5.661, 11.001], [7.86, 4.992, 8.312], [8.038, 2.604, 7.492], [5.168, 5.245, 11.198], [3.978, 0.631, 5.911], [2.709, 4.539, 6.366], [9.158, 6.167, 10.263], [2.712, 8.757, 10.137], [3.137, 3.019, 6.664], [5.168, 0.045, 8.208], [8.206, 8.943, 8.535], [1.511, 9.715, 9.557], [0.126, 0.5, 6.293], [1.202, 4.577, 5.774], [2.591, 0.856, 8.08], [2.832, 2.39, 12.288], [9.595, 8.329, 7.956], [6.825, 8.054, 6.217], [4.349, 5.22, 9.816], [2.78, 1.459, 6.579], [4.245, 1.726, 10.222], [8.992, 4.563, 5.972], [8.183, 5.976, 11.564], [10.44, 6.802, 5.982], [0.832, 8.695, 13.961], [10.389, 5.257, 6.455], [0.97, 9.263, 12.411], [3.793, 6.082, 8.591], [10.008, 9.152, 11.786], [9.367, 3.598, 10.073], [6.912, 0.909, 11.849], [3.939, 5.173, 5.479], [8.042, 10.459, 7.969], [7.034, 8.044, 7.846], [0.086, 0.824, 7.906], [4.993, 6.322, 7.548], [9.786, 8.22, 6.341], [7.77, 4.099, 6.962], [8.087, 8.851, 10.119], [9.235, 4.966, 9.181], [4.96, 0.334, 9.76], [6.305, 4.276, 6.304], [5.329, 0.082, 6.585], [9.168, 3.245, 11.664], [7.97, 1.132, 6.857], [10.423, 5.112, 8.089], [2.092, 8.389, 11.624], [5.802, 8.141, 17.046], [7.551, 0.098, 21.312], [5.94, 7.187, 25.27], [9.819, 7.15, 21.76], [1.121, 0.575, 15.665], [7.15, 4.201, 20.82], [1.673, 8.826, 16.65], [2.488, 1.657, 20.807], [8.703, 1.936, 23.508], [1.983, 8.933, 24.897], [4.569, 0.184, 23.798], [7.145, 3.532, 14.794], [9.816, 3.686, 23.797], [5.667, 5.54, 21.134], [5.981, 5.43, 23.314], [7.478, 1.74, 19.365], [9.02, 10.405, 17.563], [2.664, 6.818, 18.11], [8.382, 7.182, 25.323], [3.13, 0.184, 25.321], [3.454, 5.434, 23.509], [7.121, 0.974, 16.165], [0.689, 7.186, 25.269], [4.802, 1.914, 19.623], [5.94, 3.683, 25.272], [0.732, 8.932, 23.312], [3.131, 3.683, 25.325], [1.982, 5.433, 24.897], [8.382, 0.183, 25.321], [7.235, 8.932, 24.898], [3.948, 9.018, 18.71], [1.983, 1.931, 24.897], [2.442, 9.236, 20.767], [0.731, 5.434, 23.311], [9.756, 3.696, 21.71], [3.604, 0.176, 19.927], [4.738, 7.448, 21.607], [3.453, 1.935, 23.508], [8.705, 8.933, 23.508], [8.702, 5.435, 23.507], [0.491, 8.688, 21.126], [0.199, 5.538, 17.073], [3.807, 5.399, 20.211], [9.747, 7.941, 16.237], [8.381, 3.685, 25.324], [5.981, 1.926, 23.315], [3.748, 7.945, 16.837], [0.73, 1.925, 23.313], [3.435, 3.385, 20.07], [7.833, 7.053, 18.008], [7.233, 1.932, 24.899], [6.537, 8.891, 21.346], [8.938, 0.286, 19.66], [3.382, 7.482, 19.979], [6.394, 1.988, 20.909], [1.183, 5.498, 18.978], [4.568, 3.685, 23.801], [8.848, 5.445, 21.113], [3.131, 7.183, 25.322], [5.981, 8.931, 23.314], [4.992, 10.438, 21.399], [9.819, 0.184, 23.796], [7.234, 5.433, 24.899], [3.453, 8.934, 23.508], [0.69, 3.686, 25.267], [4.568, 7.186, 23.798], [5.941, 0.185, 25.27], [0.69, 0.184, 25.269], [10.232, 0.221, 21.596], [0.547, 2.194, 21.112], [4.586, 5.798, 16.746], [9.819, 7.184, 23.796], [2.761, 0.789, 16.372], [10.273, 1.684, 19.442], [0.274, 9.17, 15.638], [6.81, 8.962, 19.255], [1.466, 3.922, 20.198], [2.656, 0.893, 18.122], [4.511, 6.303, 12.262], [9.128, 2.18, 16.382], [3.453, 5.908, 13.747], [9.251, -0.109, 15.164], [1.481, 6.918, 20.356], [8.057, 4.328, 17.351], [6.491, 7.753, 18.347], [9.727, 5.563, 19.381], [4.79, 3.593, 21.64], [7.164, 2.959, 16.357], [5.593, 6.784, 19.157], [8.667, 0.722, 16.337], [3.355, 2.333, 15.779], [1.958, 5.517, 13.077], [4.348, 4.498, 14.394], [3.879, 9.985, 15.977], [9.871, 9.003, 19.617], [8.959, 5.886, 16.975], [7.264, 6.894, 21.279], [2.285, 5.011, 15.693], [3.432, 7.352, 14.841], [2.984, 3.918, 18.069], [8.56, 5.922, 15.354], [5.52, 3.251, 16.919], [3.679, 4.345, 16.422]]}, "run_times": ["melt and quench of 2 cells with the learned potential PET-MAD, 64 runs (175 atoms): 2,249 to 5,786 s each on 4 vCPUs (AMD EPYC, Intel Xeon).", "r²SCAN relaxation, 127 runs (175 atoms): 171 to 1,363 s each on 16 vCPUs (AMD EPYC, Intel Xeon).", "HSE06 single point, 3 runs (175 atoms): 626 to 751 s each on 16 vCPUs (AMD EPYC).", "r²SCAN relaxation (175 atoms): 1,046 s on 16 vCPUs (Intel Xeon)."]}